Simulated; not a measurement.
{"formula": "C8H7F3O", "space_group": "P2_12_12_1", "property": "electric field gradients and quadrupole couplings", "method": {"name": "r²SCAN+rVV10", "program": "dft", "known_error": "In our tests on 74 crystals, 83 quadrupole couplings of various elements lay typically 10% from the measured ones, and within 25% four times in five, though small ones can be far off."}, "notes": ["The gradients are for atoms at rest. Vzz is the tensor's principal value of largest size. A coupling is the size of eQVzz/h, for the isotope's tabulated quadrupole moment Q (Stone, IAEA, INDC(NDS)-0833, 2021). A site's number counts its element's sites in the structure's order.", "Our tests had no ²H. Where water or a CH₃, NH₃ or NH₄ group turns, a measured coupling is an average, and can be far smaller.", "The remaining notes are on the crystal's structure and ground state.", "In a crystal of molecules, the gap in r²SCAN+rVV10 was typically 35 to 45% narrower than by G₀W₀ in our tests."], "caution": "Some of these results are doubtful; see the notes after them.", "values": {"sites": {"C1": {"Vzz_1e21_V_per_m2": 3.32, "asymmetry": 0.52}, "C2": {"Vzz_1e21_V_per_m2": 2.87, "asymmetry": 0.15}, "C3": {"Vzz_1e21_V_per_m2": 3.08, "asymmetry": 0.09}, "C4": {"Vzz_1e21_V_per_m2": -4.46, "asymmetry": 0.03}, "C5": {"Vzz_1e21_V_per_m2": 2.12, "asymmetry": 0.86}, "C6": {"Vzz_1e21_V_per_m2": 3.17, "asymmetry": 0.08}, "C7": {"Vzz_1e21_V_per_m2": 3.03, "asymmetry": 0.11}, "C8": {"Vzz_1e21_V_per_m2": 2.8, "asymmetry": 0.15}, "H1": {"Vzz_1e21_V_per_m2": 2.9, "asymmetry": 0.05, "isotope": "2H", "quadrupole_coupling_size_MHz": 0.201, "highest_NQR_line_MHz": 0.153}, "H2": {"Vzz_1e21_V_per_m2": 2.87, "asymmetry": 0.06, "isotope": "2H", "quadrupole_coupling_size_MHz": 0.198, "highest_NQR_line_MHz": 0.151}, "H3": {"Vzz_1e21_V_per_m2": 2.83, "asymmetry": 0.07, "isotope": "2H", "quadrupole_coupling_size_MHz": 0.195, "highest_NQR_line_MHz": 0.15}, "H4": {"Vzz_1e21_V_per_m2": 2.86, "asymmetry": 0.06, "isotope": "2H", "quadrupole_coupling_size_MHz": 0.197, "highest_NQR_line_MHz": 0.151}, "H5": {"Vzz_1e21_V_per_m2": 2.86, "asymmetry": 0.06, "isotope": "2H", "quadrupole_coupling_size_MHz": 0.198, "highest_NQR_line_MHz": 0.151}, "H6": {"Vzz_1e21_V_per_m2": 3.19, "asymmetry": 0.19, "isotope": "2H", "quadrupole_coupling_size_MHz": 0.221, "highest_NQR_line_MHz": 0.176}, "H7": {"Vzz_1e21_V_per_m2": 2.55, "asymmetry": 0.07, "isotope": "2H", "quadrupole_coupling_size_MHz": 0.176, "highest_NQR_line_MHz": 0.135}, "O": {"Vzz_1e21_V_per_m2": -16.2, "asymmetry": 0.98, "isotope": "17O", "quadrupole_coupling_size_MHz": 10.0, "highest_NQR_line_MHz": 2.65}, "F1": {"Vzz_1e21_V_per_m2": 27.1, "asymmetry": 0.02}, "F2": {"Vzz_1e21_V_per_m2": 27.1, "asymmetry": 0.03}, "F3": {"Vzz_1e21_V_per_m2": 26.8, "asymmetry": 0.02}}}, "structure": {"cell": {"a": 4.7, "b": 9.689, "c": 16.3}, "sites": [["C", "4a", 0.037, 0.1285, 0.4021], ["C", "4a", 0.0505, 0.5717, 0.2454], ["C", "4a", 0.0267, 0.2297, 0.758], ["C", "4a", 0.0637, 0.4972, 0.0546], ["C", "4a", 0.1198, 0.652, 0.1773], ["C", "4a", 0.0935, 0.3113, 0.8255], ["C", "4a", 0.1935, 0.5897, 0.3192], ["C", "4a", 0.1696, 0.2474, 0.684], ["H", "4a", -0.0187, 0.2962, 0.8828], ["H", "4a", 0.1375, 0.6517, 0.737], ["H", "4a", 0.1178, 0.9955, 0.259], ["H", "4a", 0.1358, 0.5271, 0.3718], ["H", "4a", 0.1205, 0.1812, 0.6323], ["H", "4a", 0.1737, 0.2493, 0.4899], ["H", "4a", 0.2634, 0.1126, 0.3892], ["O", "4a", 0.001, 0.7399, 0.0429], ["F", "4a", 0.0196, 0.3836, 0.0996], ["F", "4a", 0.0752, 0.9807, 0.517], ["F", "4a", 0.156, 0.4979, 0.5367]], "relaxed_in": "r²SCAN+rVV10", "starting_structure": "a measured one from the Crystallography Open Database"}, "ground_state": {"method": "r²SCAN+rVV10", "program": "dft", "energy_above_hull_meV_per_atom": 229, "magnetic_order": "none"}, "notes_on_the_results": {"notes": ["By Löwdin's projections, O's p orbital along the axis of Vzz holds 1.91 electrons, and the two across it 1.49 each on average. These counts move charge from anions to cations, so they compare only between sites with like neighbours, and to about 0.03 electron. In our tests such counts followed large changes of a gradient, but not always those of about 10%.", "Where the asymmetry is near 1, Vzz's sign and axis say little."]}, "run_times": {"this_property": ["r²SCAN+rVV10 single point with electric field gradients (76 atoms, 60 k-points): 42 s on 16 vCPUs (Intel Xeon).", "r²SCAN+rVV10 single point (76 atoms, 60 k-points): 90 s on 16 vCPUs (Intel Xeon).", "Together these used 35 vCPU-minutes."]}}